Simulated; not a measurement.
{"formula": "CeFeI6", "space_group": "P-31m", "property": "effective masses", "method": {"name": "r²SCAN+U+rVV10 without spin–orbit coupling or phonons, as the bare bands' conductivity masses, averaged over each edge's carriers at 300 K", "program": "The DFT code and BoltzTraP2 26.3.1", "known_error": "We have no test on magnets or on bands as narrow as its electrons', whose masses depend strongly on the functional and the U, and whose real carriers often hop as small polarons."}, "notes": ["A carrier's mass is the harmonic mean over directions.", "The distance to the next band is the least at one k-point, among the states within 0.1 eV of the edge.", "The masses are averaged over magnetic domains.", "Spin–orbit coupling on its heavy atoms can change the masses markedly.", "The moments are held in their order, which a real crystal may have lost at 300 K. Another order, even of nearly the same energy, can halve or double a heavy mass.", "Values are capped at 50 mₑ. A heavier mass is only rough, and the interpolation's noise can make it far too light.", "These masses can depend strongly on the U, and with the same U two codes differed by a quarter in one of our tests. Real carriers in such a crystal may hop as small polarons, which are left out.", "The remaining notes are on the crystal's structure and ground state.", "r²SCAN leaves the 4f electron of trivalent Ce at the Fermi level, which can make an insulator a metal. A partly filled 4f shell has several states in r²SCAN, and a calculation can end in one that is up to 0.1 eV per atom above the lowest.", "In our tests on five chlorides and bromides, the gap in r²SCAN with a U was up to 1.5 eV too narrow.", "r²SCAN+U+rVV10 can choose the wrong magnetic order, or give one to a crystal that really has none."], "caution": "Some of these results are doubtful; see the notes after them.", "values": {"electron_mass_mₑ": "over 50", "electron_masses_by_direction_mₑ": {"in the ab plane": "over 50", "along c": "over 50"}, "electron_density_of_states_mass_mₑ": 19, "effective_density_of_conduction_states_at_300_K_per_cm3": 2.2e+21, "distance_to_the_next_conduction_band_of_its_spin_eV": 0.03, "hole_mass_mₑ": 1.4, "hole_masses_by_direction_mₑ": {"in the ab plane": 1.4, "along c": 1.4}, "hole_density_of_states_mass_mₑ": 1.9, "effective_density_of_valence_states_at_300_K_per_cm3": 6.6e+19, "distance_to_the_next_valence_band_of_its_spin_eV": 0.03}, "structure": {"cell": {"a": 7.257, "c": 6.972}, "sites": [["Ce", "1a", 0, 0, 0], ["Fe", "1b", 0, 0, 0.5], ["I", "6k", 0.3253, 0, 0.2674]], "relaxed_in": "r²SCAN+U+rVV10 (U = 2.5 eV on Fe)", "starting_structure": "a calculated one from the Alexandria database"}, "ground_state": {"method": "r²SCAN+U+rVV10", "program": "dft", "energy_above_hull_meV_per_atom": 45, "magnetic_order": "antiferromagnetic"}, "notes_on_the_results": {"notes": ["Electrons: 1400 mₑ in the ab plane and 81 along c, with a harmonic mean of 220. Their density-of-states mass, with all bands and valleys, is 19.5 mₑ. At the edge's own wavevector, the next band of its spin lies 0.06 eV higher. Among the states within 0.1 eV of the edge, that vertical distance falls to about 0.03 eV.", "The gap of these bands, 0.75 eV, is well under HSE06's, 1.55, but HSE06 can overstate the gaps of such compounds, so either may be the nearer.", "The conduction band may be cerium's 4f, which r²SCAN misplaces.", "The magnetic cell is twice as large as the crystal's primitive cell. That folds the bands, so the next band can be the same one, brought from another wavevector.", "The remaining notes are on the crystal's structure and ground state.", "The crystal's relaxation began in space group C2/m with 8 atoms in the primitive cell, and ended within 0.03 Å of the higher symmetry of space group P-31m.", "Its Ce comes out tetravalent, with no moment, which is doubtful in a compound without N, O, F or Cl: in our tests Ce was trivalent in all 30 such compounds that had a gap and a measured structure, though most of their formulas ask for that. So the real crystal, if it exists, may have moments on Ce, and then a narrower gap or none, whatever the method's usual error."]}, "run_times": {"this_property": ["r²SCAN+U+rVV10 single point with band energies, 7 runs (16 atoms, 80 k-points, spin-polarised): from 93 s (bands at 46 k-points) to 10 min (bands at 320 k-points) on 16 vCPUs, summing to 28 min.", "BoltzTraP2, band interpolation and Boltzmann transport (16 atoms, 40 bands, 574 irreducible k-points): 47 s on 4 vCPUs (AMD EPYC).", "Together these used 7.6 vCPU-hours."]}}